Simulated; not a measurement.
{"formula": "SrHCl3", "space_group": "P2_1/c", "property": "elastic stiffness", "method": {"name": "r²SCAN, from the stresses under strains of about 1% with the atoms relaxed, at 0 K", "program": "dft", "known_error": "In our tests of r²SCAN on semiconductors and insulators without moments, the bulk modulus was typically 6% from the measured one (167 crystals), and the shear modulus 4%, mostly too high (57)."}, "notes": ["The constants are the independent ones, in Voigt's notation, with x along a and y in the plane of a and b.", "The first three moduli are a polycrystal's, as Hill's means of Reuss's and Voigt's bounds, and they give the sound speeds and the Debye temperature. The hydrostatic bulk modulus is a single crystal's, in the limit of zero pressure. The minimum conductivity is Cahill's estimate of what vibrations alone would carry in the same solid fully disordered, at high temperature, and isn't the crystal's.", "An elastically stable crystal can still have unstable vibrations.", "The remaining notes are on the crystal's structure and ground state.", "The gap of a halide in r²SCAN is typically 25 to 35% too narrow, by our tests."], "values": {"bulk_modulus_GPa": 27.5, "shear_modulus_GPa": 11.1, "young_modulus_GPa": 29.3, "poisson_ratio": 0.32, "elastically_stable": true, "elastic_constants_GPa": {"C11": 38.6, "C12": 22.0, "C13": 25.6, "C22": 36.4, "C23": 19.9, "C33": 44.4, "C44": 13.3, "C55": 15.8, "C66": 12.0, "C15": -6.0, "C25": -1.4, "C35": -6.1, "C46": -2.2}, "density_g_per_cm3": 2.7, "hydrostatic_bulk_modulus_GPa": 26.8, "bulk_modulus_bounds_GPa": [26.8, 28.3], "shear_modulus_bounds_GPa": [10.5, 11.7], "universal_anisotropy_index": 0.64, "bulk_over_shear_modulus": 2.49, "young_moduli_along_x_y_z_GPa": [19.2, 22.4, 25.8], "linear_compressibilities_along_x_y_z_per_TPa": [12.2, 14.9, 10.2], "longitudinal_sound_speed_km_per_s": 3.95, "transverse_sound_speed_km_per_s": 2.02, "mean_sound_speed_km_per_s": 2.27, "debye_temperature_K": 234, "minimum_lattice_thermal_conductivity_W_per_m_K": 0.54}, "structure": {"cell": {"a": 7.637, "b": 8.22, "c": 10.644, "beta": 134.23}, "sites": [["Sr", "4e", 0.1171, 0.1365, 0.2429], ["H", "4e", 0.2856, 0.5526, 0.156], ["Cl", "4e", 0.1175, 0.1623, 0.9695], ["Cl", "4e", 0.2863, 0.0036, 0.7759], ["Cl", "4e", 0.3284, 0.6347, 0.0095]], "relaxed_in": "r²SCAN", "starting_structure": "a calculated one from the Alexandria database"}, "ground_state": {"method": "r²SCAN", "program": "dft", "energy_above_hull_meV_per_atom": 23, "magnetic_order": "none"}, "run_times": {"this_property": ["r²SCAN relaxation in a fixed cell for the elastic constants, 9 runs (20 atoms, 36 k-points): from 11 s (4 steps) to 29 s (5 steps) on 16 vCPUs (Intel Xeon), summing to 2.9 min."]}}